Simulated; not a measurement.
{"subject": "Diffusion of one Ta adatom on bare TiN(100)", "series": ["Adatoms on bare TiN(100), in which the adatom changes", "Ta adatoms on bare faces of compounds and semiconductors, in which the substrate changes"], "substrate": "The cell has Ti₃₆N₃₆ and one adatom, in 8.96 × 8.96 Å at 90°, and is 21.9 Å high. The slab was cut from the bulk crystal, with 4 atomic layers. The lowest 2 are held at the bulk's places. Its lattice constants are r²SCAN+rVV10's. The clean slab was relaxed in each semilocal method, also from one random shake, which found nothing lower by over 0.02 eV.", "method": {"r²SCAN+rVV10": "Plane-wave PAW in the DFT code, with a cutoff of 510 eV (the middle of a smooth one), 4 × 4 k-points shifted off Γ, Gaussian smearing of 0.15 eV extrapolated to zero, and a dipole correction. Spin is collinear, with a free moment. Each site and saddle is converged to 0.03 eV/Å on DFT's own forces, and each saddle's DFT curvature along its path is negative or nearly zero, unless a doubt says otherwise. Forces had an SCF tolerance of 1e-6 eV an atom, which is looser than the default. Each energy had the default, and the program's search for lower electronic states.", "rev-vdW-DF2": "Converged in the same way in the same cell, with a cutoff of 510 eV. Its points began at r²SCAN+rVV10's, and it had no search of its own for other sites or paths.", "RPBE": "Converged in the same way in the same cell, with a cutoff of 510 eV. Its points began at r²SCAN+rVV10's, and it had no search of its own for other sites or paths.", "search": "The learned potential PET-MAD-S v1.6.0, corrected to this case's 14 r²SCAN+rVV10 points, proposed the structures. From 6 unlike places it found 2 sites and traced 2 paths between sites. Exchange with the surface's atoms isn't covered. Every energy here is DFT's, but which sites a saddle joins, and the stability of each point in other directions, rest on that corrected potential.", "left_out": "The energies have no zero-point or thermal part, and no spin–orbit coupling. The cell is neutral, and the surface has no defects but those named."}, "known_errors": ["Against 87 measured barriers on flat faces, mostly of metals, r²SCAN+rVV10's median error is 26% (0.08 eV), more often too high than too low, which misses our mark of 20%. Between cases that share an adatom or a substrate and differ by over 0.1 eV, it has the right order in 169 of 186 pairs, with a mean error of 47% of the mean difference. The measurements have errors too, and those of different laboratories sometimes differ severalfold. Only 9 of them aren't on metals (Ge(001), Si(001), TiO2(110), graphene), and there the median error is 31% (0.09 eV), or 26% in PBEsol.", "Against 26 measured adsorption energies of metal atoms, nearly all on metals, r²SCAN+rVV10's median error is 26% (0.53 eV; always guessing the measured median gives 15%), and it binds too strongly in 21. That misses our mark of 10%.", "A harder search from other starts, begun on another potential, was made for 19 random cases of this sort (4 slower ones, on the less symmetric faces above all, had not ended, and may do worse). It changed 1 of 18 barriers by over 0.03 eV (+0.12 eV), and 3 more had a value in only one of the searches. Rearranged structures are only met by chance, and it met one over 0.1 eV below the usual search's lowest in 4 of those cases. In one its lowest site was 0.1 eV (3%) lower.", "Thicker or wider slabs of this sort weren't tried with an adatom."], "meanings": "An adsorption energy is from the clean slab and the free atom, and is negative where the atom binds. A barrier for hopping is the highest saddle on the lowest route that was found from the adatom's lowest site to a copy of it, less that site's energy. A structure counts as rearranged, and not as a site, if an atom of the slab has left its place, or if the adatom lies over 2 Å below where it would touch the slab from above (by covalent radii).", "doubts": ["Some of these results are doubtful; see the notes after them."], "energies_eV": {"barrier for hopping, in the easiest direction": {"r²SCAN+rVV10": 0.478, "rev-vdW-DF2": 0.337, "RPBE": 0.395}, "adsorption energy": {"r²SCAN+rVV10": -4.179, "rev-vdW-DF2": -4.366, "RPBE": -3.415}}, "agreement_between_methods": ["The barrier for hopping spans 0.141 eV among these 3 methods, or 35% of their mean size.", "The adsorption energy spans 0.951 eV among these 3 methods, or 24% of their mean size.", "They agree on the sign of each energy that more than one of them gives."], "rates_per_second": {"about": "At 25, 100, 250 and 400 °C, for crossing one copy of that saddle from the site that its barrier counts from, by transition-state theory with no tunnelling or recrossing. Every method takes r²SCAN+rVV10's prefactors, which treat the adatom alone, on a held slab, as a quantum harmonic oscillator. The prefactors haven't been checked against measurements, and an error of 0.1 eV in a barrier changes a rate 49-fold at 25 °C and 5.6-fold at 400 °C.", "hopping, in the easiest direction": {"prefactor": "1.5e12, 1.5e12, 1.5e12, 1.5e12 (from vibrations of 1.9, 1.9 and 6.0 THz at the site, and 2.6 and 5.5 THz across the saddle)", "r²SCAN+rVV10": "1.3e4, 5.3e5, 3.8e7, 4.0e8", "rev-vdW-DF2": "3.1e6, 4.3e7, 8.6e8, 4.6e9", "RPBE": "3.2e5, 7.1e6, 2.4e8, 1.7e9", "fastest_over_slowest": "2.4e2, 80, 23, 11"}}, "routes_in_r²SCAN+rVV10": {"barrier for hopping, in the easiest direction": "Routes of this height span the whole plane. On the corrected potential one of them has 2 moves, of 1.5 and 1.5 Å, and advances by (0.0, -3.0) Å."}, "sites_and_saddles_in_r²SCAN+rVV10": {"lowest site": {"nearest_neighbours_A": "1 N at 1.90, 2 Ti at 2.85, 2 Ti at 2.86", "height_over_the_clean_slab's_outermost_atom_A": 1.79, "most_displaced_atom_of_the_slab": "Ti, by 0.11 Å", "adatom's_Bader_charge_e": 0.1, "adatom's_Hirshfeld_moment_muB": 0.0, "change_in_the_work_function_eV": -0.08, "atoms_around_the_adatom_A": "Ta 0.00 0.00 0.00; N 0.01 0.00 -1.90; Ti -1.53 1.53 -1.85; Ti -1.53 -1.54 -1.85; Ti 1.54 1.53 -1.85; Ti 1.54 -1.54 -1.85; N -3.01 0.00 -1.82; N 0.01 3.02 -1.82; N 0.01 -3.02 -1.82; N 3.03 0.00 -1.82; Ti 0.01 0.00 -3.87"}, "saddle of the hop": {"energy_over_the_lowest_site_eV": 0.478, "nearest_neighbours_A": "1 N at 1.94, 2 Ti at 2.53", "height_over_the_clean_slab's_outermost_atom_A": 1.73, "most_displaced_atom_of_the_slab": "Ti, by 0.16 Å", "adatom's_Bader_charge_e": 0.39, "adatom's_Hirshfeld_moment_muB": 0.31, "cell's_moment_muB": 0.43, "change_in_the_work_function_eV": 0.21, "adatom's_rough_share_of_the_motion_along_the_path": 0.84, "atoms_around_the_adatom_A": "Ta 0.00 0.00 0.00; N 0.95 0.00 -1.69; Ti -0.54 -1.64 -1.84; Ti -0.54 1.64 -1.84; N -1.92 0.00 -1.65; Ti 2.55 -1.54 -1.83; Ti 2.55 1.54 -1.83; N 1.01 -3.03 -1.76; N 1.02 3.03 -1.76; Ti 0.99 0.00 -3.78; N -2.01 -3.03 -1.75; N -2.01 3.03 -1.75"}, "other site 1": {"energy_over_the_lowest_site_eV": 0.314, "nearest_neighbours_A": "2 N at 2.03, 2 Ti at 2.46", "height_over_the_clean_slab's_outermost_atom_A": 1.62, "most_displaced_atom_of_the_slab": "Ti, by 0.21 Å", "adatom's_Bader_charge_e": 0.66, "adatom's_Hirshfeld_moment_muB": 0.0, "change_in_the_work_function_eV": -0.01, "atoms_around_the_adatom_A": "Ta 0.00 0.00 0.00; N -1.40 0.00 -1.47; N 1.40 0.00 -1.47; Ti 0.00 -1.70 -1.77; Ti 0.00 1.70 -1.77; N -1.52 -3.04 -1.66; N 1.52 -3.04 -1.66; N 1.52 3.04 -1.66; N -1.52 3.04 -1.66; Ti 3.02 1.52 -1.75; Ti 3.02 -1.52 -1.75; Ti -3.03 1.52 -1.75; Ti -3.03 -1.52 -1.75; Ti 1.47 0.00 -3.69; Ti -1.47 0.00 -3.69; N 0.00 -1.50 -3.81; N 0.00 1.50 -3.81"}}, "clean_surface": {"work_function_eV": {"r²SCAN+rVV10": 2.79, "rev-vdW-DF2": 3.18, "RPBE": 2.71}, "top_layer's_d_band_centre_from_the_Fermi_level_eV": {"r²SCAN+rVV10": {"Ti": 0.83}}}, "free_atom": {"moment_muB": {"r²SCAN+rVV10": 3.0, "rev-vdW-DF2": 3.0, "RPBE": 3.0}}, "notes_on_the_results": {"doubts": ["For the lowest site, the program warned in r²SCAN+rVV10 that some electron density remains in the middle of the vacuum.", "For the clean slab, the program warned in r²SCAN+rVV10 that it couldn't rule out a lower magnetic state.", "For the lowest site, the program warned in rev-vdW-DF2 that some electron density remains in the middle of the vacuum.", "For the lowest site and saddle of the hop, the program warned in RPBE that some electron density remains in the middle of the vacuum."]}, "run_times": ["r²SCAN+rVV10 relaxation of a clean slab (72 atoms): 568 s on 16 vCPUs (AMD EPYC).", "search for sites and paths on the learned potential PET-MAD-S v1.6.0 (73 atoms): 109 s on 8 vCPUs (AMD EPYC).", "r²SCAN+rVV10 single points that steer the search in the DFT code, 2 runs (73 atoms): 663 to 764 s each on 16 vCPUs (AMD EPYC, Intel Xeon).", "search for sites and paths on the learned potential PET-MAD-S v1.6.0, corrected to the DFT points so far, 2 runs (73 atoms): 110 to 182 s each on 8 vCPUs (AMD EPYC).", "r²SCAN+rVV10 points that settle a minimum, and its search for lower states, in the DFT code, 2 runs (73 atoms): 1,527 to 2,991 s each on 16 vCPUs (Intel Xeon).", "r²SCAN+rVV10 points that settle a saddle, and its search for lower states, in the DFT code (73 atoms): 1,824 s on 16 vCPUs (Intel Xeon).", "r²SCAN+rVV10 single point of a clean slab, with the search for lower states, in the DFT code (72 atoms): 603 s on 16 vCPUs (AMD EPYC).", "r²SCAN+rVV10 states of a free atom in the DFT code (1 atoms): 64 s on 8 vCPUs (AMD EPYC).", "r²SCAN+rVV10 single points for the adatom's vibrations in the DFT code, 2 runs (73 atoms): 495 to 2,064 s each on 16 vCPUs (AMD EPYC 9755, Intel Xeon 6975P-C).", "rev-vdW-DF2 relaxation of a clean slab, 2 runs (72 atoms): 22 to 269 s each on 16 vCPUs (AMD EPYC).", "rev-vdW-DF2 single point of a clean slab, with the search for lower states, in the DFT code (72 atoms): 230 s on 16 vCPUs (AMD EPYC).", "rev-vdW-DF2 states of a free atom in the DFT code (1 atoms): 44 s on 8 vCPUs (AMD EPYC).", "rev-vdW-DF2 points that settle a minimum, and its search for lower states, in the DFT code (73 atoms): 557 s on 16 vCPUs (Intel Xeon Platinum 8488C).", "rev-vdW-DF2 points that settle a saddle, and its search for lower states, in the DFT code (73 atoms): 753 s on 16 vCPUs (Intel Xeon 6975P-C).", "RPBE relaxation of a clean slab, 2 runs (72 atoms): 26 to 219 s each on 16 vCPUs (AMD EPYC).", "RPBE single point of a clean slab, with the search for lower states, in the DFT code (72 atoms): 207 s on 16 vCPUs (AMD EPYC).", "RPBE states of a free atom in the DFT code (1 atoms): 22 s on 8 vCPUs (AMD EPYC).", "RPBE points that settle a minimum, and its search for lower states, in the DFT code (73 atoms): 299 s on 16 vCPUs (AMD EPYC).", "RPBE points that settle a saddle, and its search for lower states, in the DFT code (73 atoms): 1,475 s on 16 vCPUs (Intel Xeon)."]}